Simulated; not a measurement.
{"formula": "NaInTeSe", "space_group": "Cc", "property": "orbital make-up of the electronic states", "method": {"name": "r²SCAN+rVV10, with Löwdin's projections of the states", "program": "our DFT code", "known_error": "In our tests on 61 crystals, our DFT code and VASP agreed within 0.05 eV on a centre and 1 point on a share nine times in ten, but another choice of orbitals often changes a share by 10 to 60% of itself, and typically moves a centre by 0.1 eV, or by 0.3 for an early metal's d and 0.7 for a metal's p."}, "notes": ["Our DFT code projects the states on free atoms' orbitals, made orthogonal by Löwdin's method, and our own script averages over energy, so counts and shares are approximate.", "A shell's centre is the mean energy of the middle 80% of its filled states, over all its element's atoms, and its marks are the means around their 10% and 90% points. Its count includes its share of the bonds, so a formally empty shell has one too.", "Energies are from the valence-band top, and states are counted down to −17 eV. A shell may have gaps between its marks, so its centre is a mean and needn't be a level. Weight in a distant band can pull a mark far out, and the centre too.", "The shares of the highest filled and the lowest empty state are means over any states that are degenerate with them. Those within 0.3 eV can differ, since a flatter band nearby can outweigh that state.", "The rest of the states lies in shells that aren't named, such as most elements' outer s, or in no orbital, as between the atoms. At the lowest empty state it is so large that the named shells are a poor description. Most metals' empty p shells aren't projected on, so their neighbours' counts and shares take in part of that weight.", "These states are calculated without spin–orbit coupling, which would split In 5p, Se 4p and Te 5p.", "The remaining notes are on the crystal's structure and ground state.", "The gap in r²SCAN+rVV10 is typically 20 to 30% too narrow, by our tests.", "With spin–orbit coupling a gap in r²SCAN+rVV10 is usually too narrow, so it needn't be nearer the real one than the gap without."], "caution": "The crystal's structure or ground state is in some doubt; see the notes after the results.", "values": {"filled_shells": {"In 5s": {"electrons_per_atom": 1.0, "centre_eV": -5.65, "lower_mark_eV": -11.5, "upper_mark_eV": -3.8}, "In 5p": {"electrons_per_atom": 1.7, "centre_eV": null, "lower_mark_eV": null, "upper_mark_eV": -1.2}, "Te 5s": {"electrons_per_atom": 1.7, "centre_eV": -10.18, "lower_mark_eV": -10.6, "upper_mark_eV": -7.5}, "Te 5p": {"electrons_per_atom": 4.6, "centre_eV": -1.42, "lower_mark_eV": -3.8, "upper_mark_eV": -0.4}, "Se 4p": {"electrons_per_atom": 4.8, "centre_eV": -1.84, "lower_mark_eV": -4.3, "upper_mark_eV": -0.6}}, "shares_within_0.3_eV_of_the_valence_band_top_percent": {"Te 5p": 61, "Se 4p": 35, "In 5p": 1, "the rest": 2}, "shares_within_0.3_eV_of_the_conduction_band_bottom_percent": {"In 5s": 25, "Te 5p": 15, "Se 4p": 14, "Te 5s": 10, "In 5p": 1, "the rest": 34}, "shares_of_the_highest_filled_state_percent": {"Te 5p": 57, "Se 4p": 41, "the rest": 2}, "shares_of_the_lowest_empty_state_percent": {"In 5s": 24, "Te 5p": 12, "Te 5s": 12, "Se 4p": 11, "In 5p": 1, "the rest": 40}}, "structure": {"cell": {"a": 9.474, "b": 10.797, "c": 6.605, "beta": 131.98}, "sites": [["Na", "4a", 0, 0.1358, 0], ["In", "4a", -0.0093, 0.3844, 0.4117], ["Te", "4a", 0.1052, 0.1445, 0.6258], ["Se", "4a", 0.0889, 0.3975, 0.1284]], "relaxed_in": "r²SCAN+rVV10", "starting_structure": "a calculated one from the Open Quantum Materials Database"}, "ground_state": {"method": "r²SCAN+rVV10", "program": "our DFT code", "energy_above_hull_meV_per_atom": 32, "magnetic_order": "none"}, "notes_on_the_results": {"notes": ["Part of In 5p lies far down, among the s bands, which pull its lower mark down to −11.6 eV, and can pull its centre too, which comes out at −4.35 eV, so neither is given as a value.", "The remaining notes are on the crystal's structure and ground state.", "The crystal's relaxation moved far from the starting structure."]}, "run_times": {"this_property": ["Our DFT code, r²SCAN+rVV10 single point with density of states (8 atoms, 5×5×5 k-mesh, 11×11×11 k-mesh for the density of states): 41 s on 16 vCPUs (AMD EPYC)."]}}